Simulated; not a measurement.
{"formula": "Na3AgNp2Te6", "space_group": "C2/m", "property": "magnetic ground state among collinear orders", "method": {"name": "r²SCAN+rVV10", "program": "dft", "known_error": "On compounds of Ce, Yb and the actinides in our tests, it told rightly whether a magnet has a net moment or is an antiferromagnet in 29 of 41, and gave moments to 30 of 43 that have no magnetic order."}, "notes": ["The moments are spins alone, and a site's is that within a sphere whose radius is about 0.4 of its atom's shortest bond.", "A label such as Te1 counts that element's sites, in the structure's order.", "The values with spin–orbit coupling rest on a further run, with no atom moved and the spins started along c. All the others leave it out. A small change in an actinide's spin doesn't show that the coupling matters little.", "A partly filled 5f shell has several states in r²SCAN, and a calculation can end in one that is up to 0.1 eV per atom above the lowest, with another gap and another ranking of the magnetic orders.", "The moments on neptunium are the spins alone, without the orbital moment, which opposes the spin and is usually as large or larger. The real moments on neptunium, and their order, may be quite different, or they may vanish.", "With moments on an open 5f shell, the gap in r²SCAN+rVV10 was typically one to two thirds of HSE06's in our tests, both without spin–orbit coupling, which may narrow them."], "caution": "Some of these results are doubtful; see the notes after them.", "values": {"magnetic_order": "antiferromagnetic", "kind_of_order_is_decided_in_this_method": true, "net_moment_μB_per_formula_unit": 0.0, "site_moments_μB": {"Np": [3.3, -3.3], "Te1": [0.08, -0.08]}, "with_spin_orbit": {"sizes_of_spin_moments_μB": {"Np": 3.11}}, "without_it_on_the_same_k_points": {"sizes_of_spin_moments_μB": {"Np": 3.3}}}, "structure": {"cell": {"a": 7.594, "b": 13.165, "c": 7.82, "beta": 108.91}, "sites": [["Na", "2a", 0, 0, 0], ["Na", "4g", 0, 0.3356, 0], ["Ag", "2d", 0, 0.5, 0.5], ["Np", "4h", 0, 0.1667, 0.5], ["Te", "4i", 0.2402, 0, 0.7348], ["Te", "8j", 0.247, 0.331, 0.7341]], "relaxed_in": "r²SCAN+rVV10", "starting_structure": "a calculated one from the Alexandria database"}, "ground_state": {"method": "r²SCAN+rVV10", "program": "dft", "energy_above_hull_meV_per_atom": 69}, "notes_on_the_results": {"notes": ["By their coarse meshes of k-points, the list's energies can be several meV off.", "Spins are opposed in 2/3 of the Np–Np pairs at 4.39 Å.", "This is the lowest state found from ten collinear starts. The list's distances and energies, per Np, are from rougher runs with fewer k-points, on the structure relaxed from parallel spins. With the two compared states relaxed and with the full k-points, this state lies 18.8 meV per Np below parallel spins. The list leaves out further states, from −12.1 up. In the list, the state at 0 is a metal.", "The ground state's band edges weren't searched for again with spin–orbit coupling, so its gap with that may be too wide."]}}